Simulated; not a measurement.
{"formula": "Cs3Mg2CdF9", "space_group": "P-3m1", "property": "spin–orbit splittings at the band edges", "method": {"name": "r²SCAN with spin–orbit coupling", "program": "dft", "known_error": "In our tests on 11 semiconductors with no atom heavier than tellurium, r²SCAN's split-off energies were typically 5% under the measured ones (in Carrier and Wei, arXiv:cond-mat/0403409), while its gaps are usually too narrow, and its spin splittings have had only one test against measurement (Sakano et al., arXiv:1205.3005)."}, "notes": ["The bands, and so the gap, were made self-consistent with spin–orbit coupling, with no atom moved.", "The crystal has an inversion, which with time reversal keeps every level twofold, so no band's spins are split.", "The remaining notes are on the crystal's structure and ground state.", "The gap of a halide in r²SCAN is typically 25 to 35% too narrow, by our tests."], "values": {"r²SCAN_gap_without_the_coupling_eV": 6.08, "r²SCAN_gap_with_the_coupling_eV": 6.0, "valence_top_at": "A", "conduction_bottom_at": "Γ", "valence_spin_splitting_meV": 0, "valence_spin_splitting_coefficient_α_eV_Å": 0, "conduction_spin_splitting_meV": 0, "conduction_spin_splitting_coefficient_α_eV_Å": 0}, "structure": {"cell": {"a": 6.039, "c": 7.413}, "sites": [["Cs", "1a", 0, 0, 0], ["Cs", "2d", "1/3", "2/3", 0.3355], ["Mg", "2d", "1/3", "2/3", 0.8442], ["Cd", "1b", 0, 0, 0.5], ["F", "3e", 0.5, 0, 0], ["F", "6i", 0.176, 0.824, 0.6806]], "relaxed_in": "r²SCAN", "starting_structure": "a calculated one from the Alexandria database"}, "ground_state": {"method": "r²SCAN", "program": "dft", "energy_above_hull_meV_per_atom": 26, "magnetic_order": "none"}, "notes_on_the_results": {"notes": ["Without the coupling, neither edge is a threefold level that lies clear of the other bands, so no split-off energy is given."]}, "run_times": {"this_property": ["r²SCAN+SOC single point with band energies (15 atoms, 36 k-points, with a search for the band edges over many further k-points): 7 s on 16 vCPUs (AMD EPYC)."]}}